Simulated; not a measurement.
{"formula": "W2CoRh", "space_group": "P4/mmm", "property": "optical response and colour of a metal", "method": {"name": "r²SCAN", "program": "dft", "known_error": "In our tests on 21 metals, its reflectance near 633 nm missed the measured one by 4 percentage points in the median, but by 19 to 28 in copper, TiN and AuAl₂, and in an earlier test by 38 in VN."}, "notes": ["The spectrum is that of independent particles, without local fields or spin–orbit coupling. The free electrons' damping isn't calculated, but taken as 0.1 eV. The transitions between bands are smeared by 0.1 eV, and their lifetimes, which would smooth peaks and dips, are left out.", "A reflectance is a flat surface's at normal incidence, and the colour is that of its mirror reflection in daylight. They and ε are means over polarisations. The film is free-standing and has that mean ε, and the sunlight is AM1.5G. The sphere is far smaller than the wavelength, and a value for a range is a mean over photon energy. The dip is the lowest clear local minimum from 390 to 750 nm, and its place is only rough.", "These are the figures of the magnetic order that is given, and can change much with that order. The plasma energy and colour can be far off if the moments are false.", "The lowest plasmon is taken as the first energy at which ε₁ rises through zero with an ε₂ under 2, or under 5 if that zero is sharp. The strongest peak of energy loss can lie far higher. Over 8 eV ε₁ often grazes zero, so the plasmon can be many eV wide, and another zero could have counted. Its energy hasn't been tested against measurement.", "The remaining notes are on the crystal's structure and ground state.", "r²SCAN puts the magnetic metals Cr, Fe and Co too low in energy beside many of their compounds, so one that has been made can seem unstable, most of all where that element is among its competing phases.", "r²SCAN can give a metal moments that are too large, or that the real one lacks, and can choose the wrong order."], "structure": {"cell": {"a": 2.718, "c": 7.55}, "sites": [["W", "2g", 0, 0, 0.2388], ["Co", "1c", 0.5, 0.5, 0], ["Rh", "1d", 0.5, 0.5, 0.5]], "relaxed_in": "r²SCAN", "starting_structure": "a calculated one from the Alexandria database"}, "values": {"unscreened_plasma_energy_of_free_electrons_eV": 5.96, "least_unscreened_plasma_energy_over_polarisations_eV": 4.46, "polarisation_of_plasmon_and_onset": "across c", "lowest_plasmon_eV": 10.03, "interband_onset_eV": null, "reflectance_percent": {"450 nm": 56, "550 nm": 61, "633 nm": 61, "650 nm": 61}, "permittivity_at_633_nm": {"ε1": 2.0, "ε2": 36}, "dip_in_reflectance": {"wavelength_nm": 420, "reflectance_percent": 56}, "interband_ε2": {"0.5 eV": 47, "0.75 eV": 33, "1 eV": 29, "1.25 eV": 36, "1.5 eV": 37, "2 eV": 35, "3 eV": 25, "5 eV": 15}, "colour_CIELAB": {"L*": 82, "a*": -1, "b*": 3, "C*": 3}, "sunlight_absorbed_by_an_opaque_piece_percent": 37, "daylight_through_a_10_nm_film_percent": 13, "width_of_hyperbolic_range_eV": 0.0, "absorption_of_a_small_sphere_in_water_um2_per_um3": {"400 to 700 nm": 9.0, "700 to 1350 nm": 3.7}, "mean_interband_ε2_from_800_to_2500_nm": 35}, "ground_state": {"method": "r²SCAN", "program": "dft", "energy_above_hull_meV_per_atom": 95, "magnetic_order": "antiferromagnetic"}, "notes_on_the_results": {"notes": ["The free electrons' plasma energy is 5.96 eV (6.6 across c and 4.5 along c). The plasmon is given for light polarised across c, where the crystal conducts best. That polarisation's ε₁ first rises through zero at 1.14 eV, but with an ε₂ of 36 that is too damped to count as a plasmon. The lowest zero that is sharp, or has little loss, is the plasmon at 10.03 eV.", "Up to 8 eV, the mean ε₂ of the transitions between bands has a local peak of 38 at 1.4 eV. For light polarised across c, the ε₂ of the transitions between bands is already over 1 at 0.3 eV, the lowest energy that is looked at, so no onset is given. A clear window, in which it stays under 1 just above the plasmon, is looked for only where the plasmon lies under 5 eV.", "At 633 nm, depending on the polarisation, it reflects 64% across c and 56% along c, a contrast of 8 points.", "The absorption of a small sphere of it in water has no strong, clear peak between 0.5 and 5 eV, but rises to 33 μm² per μm³ by 5 eV. The sphere's plasmon needs ε₁ near −3.5 and a small ε₂.", "From 3.07 eV to 4.07 eV, ε₁ is negative for one polarisation and positive for another, and that is the widest of several such stretches. But to count as hyperbolic it has to be larger in size than ε₂ in both, and no such range is 0.05 eV wide. Within that stretch it comes nearest at 3.92 eV, where ε is −4.9 + 18i across c and 3.5 + 22i along c."]}, "run_times": {"this_property": ["r²SCAN single point with independent-particle optics (8 atoms, 2,304 k-points, 1,152-point k-mesh for the optics, 140 bands, k·p interpolation between the k-points, spin-polarised): 59 s on 16 vCPUs (AMD EPYC)."]}}